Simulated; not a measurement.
{"formula": "C26H46O4", "space_group": "P-1", "property": "relaxed structure and formation energy", "method": {"name": "r²SCAN+rVV10", "program": "dft", "known_error": "On molecular and organic crystals with hydrogen in our tests, none with a Hubbard U, it put 14 formation energies 0.1 eV per atom below their measured enthalpies, and made volumes 5% too small, on average. Its competing phases and elements may have used any of our builds. Put on one zero, their energies agreed within 0.13 meV per atom in nine of ten, but about one magnetic run in fifty ended in another state."}, "notes": ["The hull is built from a list of measured and predicted phases of these elements, in the same method. Most of those were relaxed by a learned potential and then loosely by DFT, which in a few left the potential's cell as it was.", "The formation energy leaves out zero-point energy, which matters with so much hydrogen.", "The cohesive energy is relative to free atoms, and not to free molecules.", "An organic compound can lie far above the hull and still keep, since its bonds change only over high barriers.", "The groups are judged by their atoms' distances, and leave out bonds to metals.", "A label such as C1 counts that element's sites, in the structure's order.", "The formation energy is relative to graphite, H₂ molecules and O₂ molecules.", "Our list of phases has no other structure of this formula, so none was compared.", "In a crystal of molecules, the gap in r²SCAN+rVV10 was typically 35 to 45% narrower than by G₀W₀ in our tests."], "values": {"formation_energy_eV_per_atom": -0.218, "energy_above_hull_meV_per_atom": 111, "cohesive_energy_eV_per_atom": 4.42, "band_gap_eV": 3.71, "gap_is_direct": false, "least_direct_gap_eV": 3.8, "density_g_per_cm3": 1.2, "volume_Å3_per_atom": 7.7, "magnetic_order": "none", "covalent_groups_of_non_metals_per_formula_unit": {"C26H46O4": 1}, "dimensions_of_bonding": 0, "is_polar": false, "nearest_neighbours_Å": {"C–H": 1.08, "C–O": 1.36, "C–C": 1.39}, "neighbours": {"C1 and C6": "2 H at 1.10 Å (106 to 108° apart), 1 O at 1.41 to 1.43 Å and 1 C at 1.50 to 1.51 Å (O–C–C 107 to 110°)", "C2, C3, C5, C9, C10 and C13": "2 H at 1.09 to 1.10 Å (106 to 107° apart) and 2 C at 1.51 to 1.52 Å (C–C–C 112 to 114°)", "C4": "3 H (2 at 1.09 and 1 at 1.10 Å) and 1 C at 1.52 Å", "C7": "1 O at 1.36 Å and 2 C at 1.39 and 1.40 Å", "C8": "3 H (1 at 1.09 and 2 at 1.10 Å) and 1 O at 1.41 Å", "C11": "3 C (1 at 1.39, 1 at 1.40 and 1 at 1.50 Å)", "C12": "1 H at 1.08 Å and 2 C at 1.39 Å (C–C–C 120°)", "H1, H2, H3, H4, H5, H6, H7, H8, H9, H10, H11, H12, H13, H14, H15, H16, H17, H18, H19, H20, H21, H22 and H23": "1 C at 1.08 to 1.10 Å", "O1 and O2": "2 C at 1.36 to 1.43 Å (111 to 118° apart)"}, "lowest_mixture_of_other_formulas": [{"formula": "CH4", "space_group": "I-43m", "share_of_atoms": 0.625, "formation_energy_eV_per_atom": -0.258, "structure_is_from": "the Materials Project"}, {"formula": "C", "share_of_atoms": 0.217}, {"formula": "H2O", "space_group": "R-3", "share_of_atoms": 0.158, "formation_energy_eV_per_atom": -1.067, "structure_is_from": "the Materials Project"}], "energy_above_that_mixture_meV_per_atom": 111}, "structure": {"cell": {"a": 6.396, "b": 8.581, "c": 11.227, "alpha": 106.98, "beta": 91.86, "gamma": 95.55}, "sites": [["C", "2i", 0.01, 0.4268, 0.301], ["C", "2i", 0.015, 0.2431, 0.8689], ["C", "2i", 0.1488, 0.1929, 0.9633], ["C", "2i", 0.1832, 0.8751, 0.1797], ["C", "2i", 0.1938, 0.6808, 0.7474], ["C", "2i", 0.2924, 0.1998, 0.531], ["C", "2i", 0.3069, 0.4305, 0.4374], ["C", "2i", 0.3114, -0.0004, 0.6326], ["C", "2i", 0.3205, 0.6254, 0.8415], ["C", "2i", 0.3484, 0.3089, 0.0128], ["C", "2i", 0.4013, 0.3557, 0.5172], ["C", "2i", 0.4054, 0.5738, 0.4204], ["C", "2i", 0.4776, 0.2606, 0.11], ["H", "2i", 0.0185, 0.449, 0.6454], ["H", "2i", 0.028, 0.6331, 0.0877], ["H", "2i", 0.0541, 0.1837, 0.0413], ["H", "2i", 0.1078, 0.4358, 0.2242], ["H", "2i", 0.1106, 0.2526, 0.7916], ["H", "2i", 0.1442, 0.9995, 0.2241], ["H", "2i", 0.1276, 0.2145, 0.5536], ["H", "2i", 0.1565, 0.8061, 0.7906], ["H", "2i", 0.1466, 0.0027, 0.6565], ["H", "2i", 0.1915, 0.0688, 0.9201], ["H", "2i", 0.2253, 0.6209, 0.9202], ["H", "2i", 0.2775, 0.8385, 0.2478], ["H", "2i", 0.2823, 0.8815, 0.1033], ["H", "2i", 0.2881, 0.6835, 0.6683], ["H", "2i", 0.2849, 0.1016, 0.4415], ["H", "2i", 0.3187, 0.903, 0.5443], ["H", "2i", 0.3076, 0.4342, 0.0533], ["H", "2i", 0.335, 0.6328, 0.3586], ["H", "2i", 0.359, 0.5003, 0.7988], ["H", "2i", 0.4029, 0.9721, 0.706], ["H", "2i", 0.3818, 0.257, 0.1887], ["H", "2i", 0.4447, 0.3136, 0.9346], ["H", "2i", 0.4829, 0.8651, 0.9303], ["O", "2i", 0.118, 0.3529, 0.38], ["O", "2i", 0.4003, 0.1533, 0.6245]], "relaxed_in": "r²SCAN+rVV10", "before_relaxation": {"source": "a measured one from the Crystallography Open Database", "space_group": "P-1", "cell": {"a": 6.625, "b": 8.822, "c": 11.762, "alpha": 106.66, "beta": 95.4, "gamma": 96.07}, "sites": [["C", "2i", 0.0062, 0.4257, 0.3054], ["C", "2i", 0.0142, 0.2492, 0.8783], ["C", "2i", 0.1467, 0.1972, 0.9683], ["C", "2i", 0.1788, 0.8651, 0.1768], ["C", "2i", 0.1946, 0.6825, 0.7441], ["C", "2i", 0.2938, 0.204, 0.5298], ["C", "2i", 0.309, 0.4332, 0.4384], ["C", "2i", 0.3103, 0.015, 0.6283], ["C", "2i", 0.3262, 0.6272, 0.8332], ["C", "2i", 0.3448, 0.3109, 0.0232], ["C", "2i", 0.4037, 0.3595, 0.515], ["C", "2i", 0.4048, 0.5715, 0.424], ["C", "2i", 0.4767, 0.2606, 0.115], ["H", "2i", 0.0184, 0.4688, 0.6493], ["H", "2i", 0.0225, 0.6467, 0.0824], ["H", "2i", 0.0682, 0.1877, 0.0321], ["H", "2i", 0.0821, 0.4358, 0.2407], ["H", "2i", 0.0932, 0.2603, 0.8151], ["H", "2i", 0.1441, 0.9687, 0.2156], ["H", "2i", 0.1576, 0.22, 0.5503], ["H", "2i", 0.1666, 0.7895, 0.783], ["H", "2i", 0.1724, 0.0241, 0.6452], ["H", "2i", 0.1811, 0.0922, 0.9293], ["H", "2i", 0.249, 0.619, 0.8978], ["H", "2i", 0.2535, 0.8271, 0.2346], ["H", "2i", 0.2618, 0.8723, 0.1154], ["H", "2i", 0.2705, 0.6874, 0.6784], ["H", "2i", 0.2801, 0.1188, 0.4548], ["H", "2i", 0.3091, 0.9317, 0.5548], ["H", "2i", 0.3104, 0.4162, 0.0611], ["H", "2i", 0.3397, 0.6192, 0.3725], ["H", "2i", 0.3585, 0.5217, 0.7937], ["H", "2i", 0.387, 0.9899, 0.6923], ["H", "2i", 0.3986, 0.2545, 0.1796], ["H", "2i", 0.4242, 0.319, 0.9595], ["H", "2i", 0.4905, 0.8455, 0.9223], ["O", "2i", 0.1188, 0.3548, 0.3811], ["O", "2i", 0.4024, 0.1616, 0.6174]]}}, "measured": ["Measured at an unlisted temperature: a = 6.625 Å, b = 8.822 Å, c = 11.762 Å, α = 106.66°, β = 95.40° and γ = 96.07° (Zhang et al., Acta Crystallographica E, 2007; COD 2215088). The relaxed volume is 9.8% smaller. In the measured cell, the relaxed fractional coordinates put every atom but H within 0.16 Å of its measured place, and every H within 0.33 Å. A measured place of H is often rough, above all where it was found with X-rays, which hardly see H and put it too near the atom that it is bonded to."], "notes_on_the_results": {"notes": ["DFT reaches this structure both by itself and after a learned potential has taken the relaxation's first steps. No distortion of lower symmetry was looked for, except any that an order of spins or orbitals brings, so the crystal may be unstable against one.", "Its volume ends 10% smaller than in the measured structure from which it began. The calculation leaves out thermal and zero-point expansion.", "The strongest bonds, judged by their lengths, form separate C₂₆H₄₆O₄ groups, and the shortest contact between those is H–H at 2.17 Å. Between atoms other than H it is C–C at 3.38 Å.", "No moments survive from a start with parallel spins.", "The band gap is indirect, from the zone-boundary point k = (0, 0, 0.5) to the zone-boundary point k = (0.5, −0.5, 0). The least direct gap lies at the zone-boundary point k = (0.5, −0.5, 0). Here k is in the reciprocal axes of the conventional cell."]}, "run_times": {"relaxation_and_ground_state": ["The learned potential PET-MAD, first guess at the structure, which DFT may not use (76 atoms): 82 s on 4 vCPUs (AMD EPYC).", "r²SCAN+rVV10 single point, 2 runs (76 atoms, 18 k-points, spin-polarised): 14 to 19 s each on 16 vCPUs (AMD EPYC).", "r²SCAN+rVV10 relaxation, 5 runs (76 atoms): from 7 s (24 k-points, 2 steps) to 23 s (72 k-points, 2 steps) on 16 vCPUs (AMD EPYC), summing to 78 s.", "r²SCAN+rVV10 single point with band energies, 2 runs (76 atoms, 24 k-points): 14 s (bands at 29 k-points) and 59 s (bands at 82 k-points) on 16 vCPUs.", "Together these used 55 vCPU-minutes."]}}